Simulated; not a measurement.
{"formula": "BiMg2VO6", "space_group": "Pnma", "property": "dielectric response", "method": {"name": "r²SCAN perturbation theory, at 0 K", "program": "dft", "known_error": "In our tests of r²SCAN on salts of Pb or Bi, without spin–orbit coupling, the static permittivity was typically 17% from the measured one and up to 68% (12 crystals), and no electronic permittivity under 10 was compared with a measurement."}, "notes": ["The indices and the reflectance, at normal incidence, hold well below the gap and above the vibrations, and the polarisability is by Clausius and Mossotti's relation. A single permittivity is a mean over directions, and the single index and the reflectance follow from the mean electronic permittivity. The principal indices are listed lowest first, and the birefringence is their spread.", "Tensors have x along a and y in the plane of a and b, and a Born tensor is that of the atom at its site's listed position, with a row for each direction of the field. An element's sites are numbered in the structure's order.", "The listed frequencies are harmonic, at Γ and transverse, with each degenerate set given once. Stability away from Γ wasn't calculated.", "The remaining notes are on the crystal's structure and ground state.", "With spin–orbit coupling a gap in r²SCAN is usually too narrow, so it needn't be nearer the real one than the gap without."], "caution": "The crystal's structure or ground state is in some doubt; see the notes after the results.", "values": {"static_permittivity": 12.1, "electronic_permittivity": 3.77, "ionic_permittivity": 8.31, "refractive_index": 1.94, "principal_refractive_indices": [1.889, 1.899, 2.035], "birefringence": 0.147, "reflectance_below_the_gap": 0.103, "electronic_polarisability_Å3_per_formula_unit": 15.1, "static_permittivity_tensor": [[8.26, 0, 0], [0, 17.9, 0], [0, 0, 10.1]], "electronic_permittivity_tensor": [[3.61, 0, 0], [0, 4.14, 0], [0, 0, 3.57]], "born_charges_e": [{"site": "Bi", "mean": 3.45, "tensor": [[2.93, 0, 0.46], [0, 4.77, 0], [0.38, 0, 2.65]]}, {"site": "Mg1", "mean": 2.36, "tensor": [[2.26, 0, 0.46], [0, 2.26, 0], [0.13, 0, 2.54]]}, {"site": "Mg2", "mean": 2.36, "tensor": [[2.2, 0, -0.27], [0, 2.36, 0], [-0.14, 0, 2.53]]}, {"site": "V", "mean": 3.47, "tensor": [[3.24, 0, 0.38], [0, 3.72, 0], [0.01, 0, 3.43]]}, {"site": "O1", "mean": -1.72, "tensor": [[-1.48, 0, 0.3], [0, -0.87, 0], [0.64, 0, -2.81]]}, {"site": "O2", "mean": -1.83, "tensor": [[-2.18, 0, -1.04], [0, -1.23, 0], [-1.05, 0, -2.07]]}, {"site": "O3", "mean": -2.08, "tensor": [[-1.76, 0.33, -0.04], [1.15, -2.71, 0.09], [-0.01, 0.14, -1.77]]}, {"site": "O4", "mean": -1.96, "tensor": [[-1.72, 0.82, 0.09], [1.15, -2.8, -0.11], [0.08, -0.19, -1.37]]}], "infrared_active_frequencies_cm-1": [62, 67, 69, 90, 94, 105, 120, 154, 177, 198, 213, 251, 262, 267, 288, 300, 301, 317, 328, 332, 342, 348, 360, 385, 404, 404, 412, 417, 418, 423, 432, 446, 487, 505, 519, 551, 586, 589, 757, 853, 863, 880, 919, 922, 939], "permittivity_that_each_adds": [0.09, 2.27, 0.36, 0.73, 0.0, 0.33, 0.05, 0.04, 0.04, 0.08, 0.0, 0.1, 0.0, 0.0, 0.16, 1.14, 0.01, 0.06, 0.31, 0.05, 0.03, 0.14, 0.01, 0.01, 0.0, 0.16, 0.0, 0.34, 0.49, 0.39, 0.06, 0.0, 0.16, 0.09, 0.02, 0.0, 0.0, 0.0, 0.28, 0.02, 0.08, 0.16, 0.0, 0.0, 0.05], "other_optical_frequencies_cm-1": [37, 60, 60, 61, 75, 85, 96, 99, 127, 139, 139, 141, 144, 147, 148, 156, 164, 165, 166, 176, 183, 186, 188, 231, 234, 247, 255, 294, 296, 304, 314, 331, 334, 341, 344, 352, 357, 357, 363, 372, 375, 377, 384, 388, 392, 393, 394, 414, 415, 416, 434, 437, 439, 440, 447, 474, 476, 479, 480, 542, 543, 544, 561, 757, 794, 794, 870, 881, 889, 919, 923, 977], "highest_polar_longitudinal_frequency_cm-1": 970}, "structure": {"cell": {"a": 12.247, "b": 5.451, "c": 7.909}, "sites": [["Bi", "4c", 0.0924, 0.25, 0.0121], ["Mg", "4c", 0.4062, 0.25, 0.1871], ["Mg", "4c", 0.4157, 0.25, 0.8014], ["V", "4c", 0.1985, 0.25, 0.4802], ["O", "4c", 0.2587, 0.25, 0.2888], ["O", "4c", 0.2938, 0.25, 0.6341], ["O", "8d", 0.0069, 0.5028, 0.8298], ["O", "8d", 0.1173, 0.5087, 0.4932]], "relaxed_in": "r²SCAN", "starting_structure": "a calculated one from the Materials Project"}, "ground_state": {"method": "r²SCAN", "program": "dft", "energy_above_hull_meV_per_atom": 4, "magnetic_order": "none"}, "notes_on_the_results": {"notes": ["Of the 8.31 that the ions add to the mean permittivity, 2.27 comes from the vibration at 67 cm⁻¹ (kinetic energy 45% O, 35% Bi and 17% V), 1.14 from that at 300 cm⁻¹ (82% O and 17% Mg) and 0.73 from that at 90 cm⁻¹ (56% O, 24% Bi and 19% V). The polar vibrations' mean frequency, weighted by what each adds and taken over inverse squares, is 105 cm⁻¹.", "The lowest optical vibration's kinetic energy is 79% Bi and 13% O, and the highest one's 78% O and 20% V.", "The structure's symmetry forbids piezoelectricity.", "The remaining notes are on the crystal's structure and ground state.", "The ground state's band edges weren't searched for again with spin–orbit coupling, so its gap with that may be too wide.", "Without spin–orbit coupling, a wide gap in r²SCAN of an oxide of Bi is typically within about 10% of the measured edge of absorption."]}, "run_times": {"this_property": ["r²SCAN DFPT Γ-point phonons, permittivity and Born charges with their ground state (40 atoms, 24 k-points, further k-points of its own for the field's response): 2.2 min on 16 vCPUs (AMD EPYC)."]}}